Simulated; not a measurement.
{"formula": "Y6Si2TeS3", "space_group": "C2/m", "property": "Bader charges", "method": {"name": "r²SCAN, with Bader's analysis of the density", "program": "our DFT code", "known_error": "In our tests on over 100 crystals, our DFT code's and VASP's mean charges of an element differed by 0.01 e in the median, and by about 0.3 e at most, in perchlorates, where our DFT code's match a calculation with all the electrons."}, "notes": ["Sites are numbered by element in the order of the structure's list, and are given only where an element's atoms differ by 0.05 e or more.", "A Bader charge is not an oxidation state: in a salt it's usually smaller, and in an alloy it also counts how the atoms share the space.", "Our own script averages the atoms' charges, and gives any maximum of the density on a bond between two like atoms of a non-metal or metalloid to those atoms.", "Electrons between the atoms, as in an electride, count as an atom's unless the density has a maximum there.", "The values leave out spin–orbit coupling."], "structure": {"cell": {"a": 17.699, "b": 4.069, "c": 8.197, "beta": 102.5}, "sites": [["Y", "4i", 0.1682, 0, 0.582], ["Y", "4i", 0.1749, 0, 0.0997], ["Y", "4i", 0.4952, 0, 0.7235], ["Si", "4i", 0.3331, 0, 0.6648], ["Te", "2a", 0, 0, 0], ["S", "2c", 0, 0, 0.5], ["S", "4i", 0.3366, 0, 0.1635]], "relaxed_in": "r²SCAN", "starting_structure": "a calculated one from the Alexandria database"}, "values": {"mean_charges_e": {"Y": 1.74, "Si": -2.13, "Te": -1.43, "S": -1.59}, "charges_of_unlike_sites_e": {"S1": -1.66, "S2": -1.56}, "mean_basin_volumes_Å3": {"Y": 16.0, "Si": 33.7, "Te": 37.2, "S": 29.3}}, "ground_state": {"method": "r²SCAN", "program": "our DFT code", "energy_above_hull_meV_per_atom": 57, "magnetic_order": "none"}, "run_times": {"this_property": ["Our DFT code, r²SCAN single point with Bader charges (12 atoms, 288 k-points): 13 s on 16 vCPUs (AMD EPYC)."]}}